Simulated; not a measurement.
{"step": "Si–Si + HF → Si–F + H–Si", "site": "a vacancy of O", "place": "2.0 Å into the amorphous SiO₂ from interface 1, strained Si₀.₅Ge₀.₅(001) under SiO₂", "stack": "SiO₂ on strained Si₀.₅Ge₀.₅(001)", "series": ["the reactions of one O vacancy (at O200, a vacancy of O) in a stack of SiO₂ on strained Si₀.₅Ge₀.₅(001), by the reagent", "the step Si–Si + HF → Si–F + H–Si, at the O vacancy of amorphous SiO₂ in a stack of SiO₂ on strained Si₀.₅Ge₀.₅(001), by its depth at interface 1, strained Si₀.₅Ge₀.₅(001) under SiO₂", "Si–Si + HF → Si–F + H–Si, at the vacancy that O200 leaves in a stack of SiO₂ on Si(001) (model 3), and in stacks of the same bonding, by the channel's share of Ge"], "model": "The clean cell has 208 atoms and is 10.9 × 10.9 Å in the plane. It repeats 18 Å of Si₀.₅Ge₀.₅ and 12 Å of amorphous SiO₂, with no vacuum. In the plane the Si₀.₅Ge₀.₅ has r²SCAN's lattice constant of Si (a = 5.444 Å). The alloy is ordered, but its atoms that bond to the film's anions are all Si, and so are those that bear H. Its band edges are those of a 16-atom cell, which in r²SCAN lay within 0.06 eV (about 10% of the gap) of the mean of six random 64-atom ones. The film is one small, fully bonded network of about 2.2 g/cm³, which stands in for the glass. The channel's atoms with one, two and three bonds to O number 2, 5 and 2 at interface 1, and 2, 5 and 0 at interface 2. The cell has the bonds of a model of SiO₂ on Si(001). That is one of 48 networks that were annealed by switching bonds under a model of springs, with six H atoms on chosen sorts of site. The learned potential PET-MAD relaxed the lowest, and r²SCAN chose among eight for a low energy, a clean gap, a small field in the channel and a usual density. The cell was aged until 47 anneals and pushes with PET-MAD proposed nothing that r²SCAN put 0.01 eV lower. r²SCAN then relaxed its atoms and its period. A real interface has many local structures, and this is only one. The disorder of so small a cell leaves a built-in field of about 0.5 V/nm in the film, in HSE06, which shifts its levels with depth.", "method": "Plane-wave PAW DFT in our DFT code, with waves that fade out about a cutoff of 510 eV and end at 561, the one k-point (¼, ¼, ¼) and 0.01 eV of Gaussian smearing. A model of springs sketched routes for this step, with its possible partners and the sides from which they meet. A learned potential followed those, and proposed 2 routes. The meta-GGA r²SCAN took a single point at each one's top, and relaxed the ends of each, with all atoms free in a fixed lattice. It ran a climbing-image nudged elastic band of five inner images on 1 of them. The screened hybrid HSE06 then relaxed that route's ends and band again. The values in the double range-separated hybrid HISS are single points on HSE06's structures. The values in r²SCAN+rVV10 and the GGA RPBE are single points on r²SCAN's structures. The periodic images of each stage's fitted dipole are removed by this study's own model of layered dielectrics. Every functional's start, top and end were solved with a search for lower electronic states. This is one step at one site of one model, and another mechanism can be lower. The energies have no vibrations, tunnelling or temperature.", "known_errors": "Against 10 measured activation energies of H₂'s reaction with dangling bonds and of the H's loss, with zero-point terms, HSE06 was 0.35 eV off on average (16% of their size). That missed our marks, but beat predicting no change between like cases. The others' mean misses were: HISS 0.36 eV (17%), r²SCAN 0.39 eV (18%). At the Si and Ge of a channel, its barriers counted from H₂ in the gas were on average 0.33 eV too low (21%), and its energies to free an H atom 0.48 eV too high (18%). Some of the measured barriers count from H₂ dissolved in the oxide, which could move that first error by 0.1 eV (6%) either way. Those are all in Si, SiGe, SiC or SiO₂, and no other material's, passivant's or step's energy was checked. In 162 cases drawn at random, a wider search from another seed found a top over 0.1 eV lower in r²SCAN for 11, by up to 1.05 eV (65% of its barrier). In 124 cases, VASP's r²SCAN barrier on the same structures differed by 0.01 eV on average (0.9%). A site alone was relaxed once from the clean stack's structure, with no search for lower forms. ", "notes": ["In HSE06 and r²SCAN the program warned that an end may lie above its minimum, which would make the barrier from it too low.", "In HSE06 the path from the start has to climb at least 1.44 eV out of a well past the top, which is more than its barrier. So no rate is given that way.", "In HSE06 the path passes a well of at least 1.44 eV, so it is more than one step, and only one of its tops was climbed.", "In HSE06 the path dips at least 0.88 eV under its end on that side of the top, so the barrier from that dip is higher.", "In r²SCAN the path passes a well of at least 0.78 eV, so it is more than one step, and only one of its tops was climbed.", "In r²SCAN the path dips at least 0.66 eV under its end on that side of the top, so the barrier from that dip is higher.", "In r²SCAN another route's end, with the products placed otherwise, lies 0.75 eV under this one's, so the barrier from there is that much higher."], "conventions": "The reaction energy is the end's less the start's. Each is this route's own local minimum, with the reactants or the products side by side, and their lowest form can lie well under it. Atoms keep their numbers in the clean stack, but for added ones and the site's own H, which follow those, and z runs across the layers. Each near atom is given in one periodic image, so a bond may cross the cell's edge. An IAO charge is an atom's charge in our DFT code's intrinsic atomic orbitals.", "bonds_in_HSE06": {"broken": ["Si105–Si117", "F209–H210"], "formed": ["Si105–F209", "Si117–H210"]}, "barrier_eV": {"HSE06": 1.16, "HISS": 1.19, "r²SCAN": 1.06, "r²SCAN+rVV10": 1.07, "RPBE": 1.13}, "reverse_barrier_eV": {"HSE06": 1.69, "HISS": 1.95, "r²SCAN": 1.68, "r²SCAN+rVV10": 1.65, "RPBE": 1.49}, "reaction_energy_eV": {"HSE06": -0.54, "HISS": -0.75, "r²SCAN": -0.62, "r²SCAN+rVV10": -0.58, "RPBE": -0.36}, "eV over the neutral site alone and HF in the gas": {"start": {"HSE06": 0.0, "HISS": -0.06, "r²SCAN": -0.21, "r²SCAN+rVV10": -0.38, "RPBE": 0.39}, "top": {"HSE06": 1.15, "HISS": 1.13, "r²SCAN": 0.85, "r²SCAN+rVV10": 0.7, "RPBE": 1.52}, "end": {"HSE06": -0.54, "HISS": -0.82, "r²SCAN": -0.83, "r²SCAN+rVV10": -0.96, "RPBE": 0.03}}, "agreement_of_the_functionals": {"spread_of_the_barrier": "0.13 eV, or 11% of HSE06's barrier", "all_give_the_reaction_energy_one_sign": true}, "paths": {"HSE06": {"distance_along_it_angstrom": [0.0, 1.16, 2.43, 4.73, 6.3, 7.42, 9.16], "uncorrected_energy_eV": [0.0, 0.42, 1.15, -1.42, -0.93, 0.01, -0.54], "lengths_angstrom": {"Si105–Si117": [2.46, 2.53, 2.85, 3.56, 3.22, 2.83, 3.46], "Si105–F209": [3.27, 3.24, 3.0, 2.93, 2.51, 1.81, 1.62], "Si117–H210": [3.11, 2.56, 1.86, 2.67, 2.33, 1.65, 1.45], "F209–H210": [0.95, 0.93, 1.12, 2.17, 2.16, 2.04, 2.07]}}, "r²SCAN": {"distance_along_it_angstrom": [0.0, 1.13, 2.48, 4.11, 5.73, 7.93, 7.96], "uncorrected_energy_eV": [0.0, 0.33, 1.05, -1.29, -0.5, -0.62, -0.62], "lengths_angstrom": {"Si105–Si117": [2.46, 2.52, 2.84, 3.47, 2.98, 3.45, 3.44], "Si105–F209": [3.31, 3.22, 3.02, 3.11, 2.23, 1.63, 1.63], "Si117–H210": [3.11, 2.63, 1.83, 2.34, 2.04, 1.46, 1.46], "F209–H210": [0.95, 0.93, 1.15, 2.04, 2.1, 2.1, 2.1]}}}, "hydrogen's_vibrations_in_r²SCAN": {"moving_atoms_with_all_others_held": ["H210"], "harmonic_modes_per_cm": {"start": [697, 827, 3264], "top": ["748i", 771, 1457], "end": [882, 1036, 2309]}, "zero_point_energy_to_add_eV": {"barrier": {"H": -0.159, "D": -0.112}, "reverse_barrier": {"H": -0.124, "D": -0.088}, "reaction_energy": {"H": -0.035, "D": -0.025}}}, "rates": {"about": "Estimates as (kT/h) exp(−barrier/kT), with any zero-point term above, and with no entropy or tunnelling. They are for atoms that already lie as at that end, so the supply of a reactant isn't in them. A barrier under 0.15 eV has none, nor has a path with no top between its ends, or an end that is held or that lies over a dip. The isotope ratio is from the harmonic partition functions of the modes above. An error of 0.1 eV is a factor of 18 at 125 °C, and of 6 at 400 °C.", "forward at 125 °C": {"log10_per_second": {"r²SCAN": 1.5, "r²SCAN+rVV10": 1.4, "RPBE": 0.6}, "spread_in_decades": 0.9, "rate_over_that_with_D_for_every_moving_H": 4.2}, "forward at 400 °C": {"log10_per_second": {"r²SCAN": 6.4, "r²SCAN+rVV10": 6.3, "RPBE": 5.9}, "spread_in_decades": 0.5, "rate_over_that_with_D_for_every_moving_H": 2.5}}, "electrons_in_HSE06": {"gap of Si₀.₅Ge₀.₅, eV": 0.74, "start": {"iao_charges": {"F209": -0.49, "H210": 0.46, "Si117": 1.46, "Si105": 0.47}}, "top": {"iao_charges": {"F209": -0.5, "H210": 0.23, "Si117": 1.65, "Si105": 0.47}}, "end": {"iao_charges": {"F209": -0.55, "H210": -0.2, "Si117": 1.59, "Si105": 1.08}}}, "ends_in_HSE06": {"start": [{"atom": "F209", "bonds_angstrom": {"H210": 0.949}}, {"atom": "H210", "bonds_angstrom": {"F209": 0.949}}, {"atom": "Si117", "bonds_angstrom": {"O198": 1.622, "O183": 1.633, "O206": 1.647, "Si105": 2.461}, "bond_angles_degrees": [91.5, 104.7, 106.0, 108.6, 120.2, 122.5]}, {"atom": "Si105", "bonds_angstrom": {"O174": 1.677, "Si100": 2.337, "Ge103": 2.448, "Si117": 2.461}, "bond_angles_degrees": [92.0, 97.0, 102.4, 110.6, 118.8, 131.3]}], "end": [{"atom": "F209", "bonds_angstrom": {"Si105": 1.624}}, {"atom": "H210", "bonds_angstrom": {"Si117": 1.453}}, {"atom": "Si117", "bonds_angstrom": {"H210": 1.453, "O183": 1.612, "O198": 1.621, "O206": 1.636}, "bond_angles_degrees": [98.6, 104.0, 106.2, 106.5, 119.7, 123.0]}, {"atom": "Si105", "bonds_angstrom": {"F209": 1.624, "O174": 1.641, "Si100": 2.298, "Ge103": 2.36}, "bond_angles_degrees": [85.9, 105.9, 110.7, 114.7, 118.8, 120.6]}]}, "near_atoms_in_HSE06_angstrom": {"start": {"H210": [-1.18, -1.38, -0.41], "F209": [-0.61, -1.37, 0.36], "Si117": [-0.18, 0.82, 1.56], "Si105": [0.42, 1.53, -0.71], "O183": [-1.71, 0.41, 1.98], "O198": [0.79, -0.18, 2.39], "Ge103": [2.03, 0.2, -1.98], "O208": [-1.71, -1.43, -1.94], "O206": [0.15, 2.31, 2.17], "O174": [1.14, 2.94, -0.14], "O201": [3.06, -0.7, 1.37], "Si125": [3.24, -0.98, -0.23], "O203": [0.27, -3.2, -1.45], "Si98": [-0.56, -2.47, -2.64], "Si137": [2.22, -0.82, 2.75], "Si100": [-0.85, 2.53, -2.4], "O152": [2.74, -2.52, -0.5], "Si135": [0.84, 3.53, 1.34], "Si126": [-2.4, -0.78, 2.84], "O190": [-3.65, 0.15, -1.13], "Si123": [1.54, -3.61, -0.54], "Si99": [-2.97, -0.47, -2.48], "O188": [0.99, -3.81, 0.95], "O166": [-3.17, -1.9, 1.95], "O168": [-1.28, -1.61, 3.67], "H106": [-1.8, 3.5, -1.8], "O157": [-1.59, -3.96, 1.63], "O204": [-4.65, 1.21, 1.02], "O172": [-0.19, 4.77, 1.36], "Si127": [-0.13, -4.57, 1.82], "Ge93": [0.77, 3.86, -3.62]}, "top, those over 0.1 Å from the start": {"H210": [0.0, 0.0, 0.0], "F209": [-0.12, -0.98, 0.54], "Si117": [-0.2, 0.67, 1.72], "Si105": [0.45, 1.59, -0.9], "O183": [-1.74, 0.34, 2.06], "O198": [0.82, -0.07, 2.72], "O208": [-1.76, -1.36, -2.0], "O206": [0.06, 2.25, 2.05], "O201": [2.91, -0.65, 1.34], "O203": [0.2, -3.1, -1.35], "Si98": [-0.61, -2.4, -2.57], "Si100": [-0.87, 2.6, -2.5], "Si126": [-2.46, -0.85, 2.9], "O190": [-3.72, 0.2, -1.18]}, "end, those over 0.1 Å from the start": {"H210": [-1.02, 1.23, 0.74], "F209": [0.15, 0.07, -0.5], "Si117": [-0.52, 0.96, 2.08], "Si105": [0.65, 1.48, -1.13], "O183": [-1.9, 0.49, 2.77], "O198": [0.56, -0.21, 2.4], "Ge103": [2.32, 0.21, -2.21], "O208": [-1.74, -1.37, -2.02], "O206": [0.17, 2.37, 2.54], "O174": [1.05, 2.53, 0.07], "O201": [2.85, -0.59, 1.34], "O203": [0.24, -3.02, -1.29], "Si98": [-0.54, -2.37, -2.55], "Si137": [2.03, -0.79, 2.73], "Si100": [-0.75, 2.62, -2.54], "Si135": [0.82, 3.38, 1.44], "Si126": [-2.59, -0.9, 3.19], "O188": [1.05, -3.91, 0.96], "O166": [-3.16, -1.94, 2.08], "O168": [-1.41, -1.77, 3.87], "H106": [-1.64, 3.54, -1.77], "O172": [-0.15, 4.67, 1.33], "Ge93": [0.85, 3.92, -3.73]}}, "run_times": ["r²SCAN relaxation in our DFT code (208 atoms): 57 s on 16 vCPUs (AMD EPYC).", "r²SCAN single point with a search for lower states in our DFT code, 2 runs (207 to 208 atoms): 113 to 214 s each on 16 vCPUs (AMD EPYC, Intel Xeon 6975P-C).", "sketches of the reaction's routes from a model of springs, 2 runs: 3 s each on 2 vCPUs (Intel Xeon).", "searches for saddles and their ends with a learned potential, and not DFT, 2 runs (209 atoms): 122 to 207 s each on one shared H100.", "r²SCAN single point in our DFT code, 10 runs (209 atoms): 34 to 75 s each on 16 vCPUs (AMD EPYC, AMD EPYC 9755, Intel Xeon).", "r²SCAN relaxation of a reaction's end in our DFT code, 11 runs (207 to 209 atoms): 58 to 235 s each on 16 vCPUs (AMD EPYC, AMD EPYC 9755, Intel Xeon, Intel Xeon 6975P-C).", "r²SCAN elastic band in our DFT code (209 atoms): 795 s on 16 vCPUs (AMD EPYC).", "r²SCAN relaxation of a reaction's end in our DFT code, 10 runs (209 atoms): 9 to 12 s each on one H100.", "r²SCAN single point with a search for lower states in our DFT code, 3 runs (209 atoms): 11 to 12 s each on one H100.", "HSE06 relaxation in our DFT code (208 atoms): 292 s on 16 vCPUs (AMD EPYC).", "HSE06 single point with a search for lower states in our DFT code (208 atoms): 31 s on one H200.", "HSE06 relaxation of a reaction's end in our DFT code, 2 runs (209 atoms): 13 to 14 s each on one H100.", "HSE06 elastic band in our DFT code (209 atoms): 125 s on one H100.", "HSE06 single point with a search for lower states in our DFT code, 3 runs (209 atoms): 34 s each on one H100.", "HSE06 relaxation of a reaction's end in our DFT code (207 atoms): 426 s on 16 vCPUs (AMD EPYC 9755).", "HSE06 single point with a search for lower states in our DFT code (207 atoms): 532 s on 32 vCPUs (AMD EPYC).", "HISS single point with a search for lower states in our DFT code, 4 runs (208 to 209 atoms): 48 to 64 s each on one H100.", "HISS single point with a search for lower states in our DFT code (207 atoms): 986 s on 32 vCPUs (AMD EPYC).", "RPBE single point with a search for lower states in our DFT code, 3 runs (209 atoms): 10 s each on one H100.", "RPBE single point with a search for lower states in our DFT code, 2 runs (207 to 208 atoms): 84 to 102 s each on 16 vCPUs (AMD EPYC).", "r²SCAN+rVV10 single point with a search for lower states in our DFT code, 3 runs (209 atoms): 11 s each on one H100.", "r²SCAN+rVV10 single point with a search for lower states in our DFT code, 2 runs (207 to 208 atoms): 103 to 326 s each on 16 vCPUs (AMD EPYC, Intel Xeon).", "r²SCAN displacements of hydrogen in our DFT code, 3 runs (209 atoms): 226 to 269 s each on 16 vCPUs (AMD EPYC 9755, Intel Xeon 6975P-C).", "search of the reaction's routes with the learned potential PET-MAD (209 atoms): 819 s on 16 vCPUs (AMD EPYC).", "r²SCAN elastic band in our DFT code, 2 runs (209 atoms): 42 to 75 s each on one H100."]}